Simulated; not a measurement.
{"formula": "Y2Pt3Zn5", "space_group": "Cmc2_1", "property": "electric field gradients and quadrupole couplings", "method": {"name": "r²SCAN", "program": "dft", "known_error": "These runs use's own PAW data, which differ from the ground state's."}, "notes": ["The gradients are for atoms at rest. Vzz is the tensor's principal value of largest size. A coupling is the size of eQVzz/h, for the isotope's tabulated quadrupole moment Q (Stone, IAEA, INDC(NDS)-0833, 2021). A site's number counts its element's sites in the structure's order.", "Spin–orbit coupling is left out, which can move the gradients at and beside Pt. In our tests it moved some heavy elements' by next to nothing, and Bi's in Bi₂Se₃ by over half."], "caution": "Some of these results are doubtful; see the notes after them.", "values": {"sites": {"Y1": {"Vzz_1e21_V_per_m2": 2.32, "asymmetry": 0.97}, "Y2": {"Vzz_1e21_V_per_m2": 8.78, "asymmetry": 0.74}, "Pt1": {"Vzz_1e21_V_per_m2": 16.4, "asymmetry": 0.09, "Vzz_axis": "at 80° to its shortest bond (to Zn)"}, "Pt2": {"Vzz_1e21_V_per_m2": -12.2, "asymmetry": 0.42, "Vzz_axis": "along a"}, "Pt3": {"Vzz_1e21_V_per_m2": -13.3, "asymmetry": 0.83, "Vzz_axis": "at 62° to its shortest bond (to Zn)"}, "Zn1": {"Vzz_1e21_V_per_m2": 4.29, "asymmetry": 0.83, "isotope": "67Zn", "quadrupole_coupling_size_MHz": 12.7, "highest_NQR_line_MHz": 3.44}, "Zn2": {"Vzz_1e21_V_per_m2": -4.64, "asymmetry": 0.55, "isotope": "67Zn", "quadrupole_coupling_size_MHz": 13.7, "highest_NQR_line_MHz": 3.9}, "Zn3": {"Vzz_1e21_V_per_m2": 4.61, "asymmetry": 0.66, "isotope": "67Zn", "quadrupole_coupling_size_MHz": 13.6, "highest_NQR_line_MHz": 3.81}, "Zn4": {"Vzz_1e21_V_per_m2": -4.4, "asymmetry": 0.92, "isotope": "67Zn", "quadrupole_coupling_size_MHz": 13.0, "highest_NQR_line_MHz": 3.48}, "Zn5": {"Vzz_1e21_V_per_m2": 3.81, "asymmetry": 0.45, "isotope": "67Zn", "quadrupole_coupling_size_MHz": 11.2, "highest_NQR_line_MHz": 3.25}}}, "structure": {"cell": {"a": 4.296, "b": 24.22, "c": 6.845}, "sites": [["Y", "4a", 0, 0.0216, 0], ["Y", "4a", 0, 0.3228, 0.061], ["Pt", "4a", 0, 0.1092, 0.733], ["Pt", "4a", 0, 0.2669, 0.5818], ["Pt", "4a", 0, 0.4499, 0.7845], ["Zn", "4a", 0, 0.1047, 0.3518], ["Zn", "4a", 0, 0.2038, 0.8885], ["Zn", "4a", 0, 0.208, 0.2677], ["Zn", "4a", 0, 0.3724, 0.5117], ["Zn", "4a", 0, 0.447, 0.1764]], "relaxed_in": "r²SCAN", "starting_structure": "a calculated one from the Alexandria database"}, "ground_state": {"method": "r²SCAN", "program": "dft", "energy_above_hull_meV_per_atom": 43, "magnetic_order": "none"}, "notes_on_the_results": {"notes": ["By Löwdin's projections in the DFT code, Pt1's d orbitals hold 9.25 electrons, and dxy + dx²−y² − (dxz + dyz)/2 − dz² is +0.02, with z along the axis of Vzz; Pt2's d orbitals hold 9.32 electrons, and dxy + dx²−y² − (dxz + dyz)/2 − dz² is +0.02, with z along the axis of Vzz; Pt3's d orbitals hold 9.26 electrons, and dxy + dx²−y² − (dxz + dyz)/2 − dz² is −0.03, with z along the axis of Vzz. These counts move charge from anions to cations, so they compare only between sites with like neighbours, and to about 0.03 electron. A positive imbalance makes Vzz more positive, but uneven p orbitals, which aren't counted, often outweigh it.", "The gradient at Pt1, Pt2 and Pt3 is what is left of large parts that cancel.", "At Y1, Y2, Zn1, Zn2, Zn3, Zn4 and Zn5, a coarser mesh of k-points may change the gradient by up to a quarter, or by 0.04 × 10²¹ V/m² where it is small.", "We haven't compared a gradient at Pt1, Pt2 and Pt3 with measurement, so the known error doesn't cover it.", "Where the asymmetry is near 1, Vzz's sign and axis say little."]}, "run_times": {"this_property": ["r²SCAN single point with electric field gradients (20 atoms, 560 k-points): 2.5 min on 4 vCPUs (Intel Xeon).", "r²SCAN single point with electric field gradients on a coarser k-mesh as a check (20 atoms, 288 k-points): 3.7 min on 4 vCPUs (Intel Xeon).", "r²SCAN single point (20 atoms, 288 k-points): 74 s on 16 vCPUs (Intel Xeon).", "Together these used 45 vCPU-minutes."]}}